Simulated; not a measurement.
{"formula": "Sr2ZnScO5", "space_group": "Cmc2_1", "property": "electric field gradients and quadrupole couplings", "method": {"name": "r²SCAN", "program": "dft", "known_error": "In our tests on 74 crystals, none a known magnet or with a U, 83 quadrupole couplings lay typically 10% from the measured ones, but small ones can be far off, and in four salts with nearly degenerate d orbitals Fe's Mössbauer splittings were mostly 1.6 to 3 times too large."}, "notes": ["The gradients are for atoms at rest. Vzz is the tensor's principal value of largest size. A coupling is the size of eQVzz/h, for the isotope's tabulated quadrupole moment Q (Stone, IAEA, INDC(NDS)-0833, 2021). A site's number counts its element's sites in the structure's order.", "The gradients are those of the magnetic state, whose order, uneven filling of the orbitals or slight distortion can give a site a gradient or an asymmetry that the structure's symmetry forbids. Where it makes a site's atoms differ, the largest is given. An NQR line leaves out the hyperfine field of that order, which would split it.", "The remaining notes are on the crystal's structure and ground state.", "r²SCAN can give a metal moments that are too large, or that the real one lacks, and can choose the wrong order."], "caution": "The crystal's structure or ground state is in some doubt; see the notes after the results.", "values": {"sites": {"Sr1": {"Vzz_1e21_V_per_m2": -7.25, "asymmetry": 0.06, "isotope": "87Sr", "quadrupole_coupling_size_MHz": 53.5, "highest_NQR_line_MHz": 8.91}, "Sr2": {"Vzz_1e21_V_per_m2": -6.01, "asymmetry": 0.08, "isotope": "87Sr", "quadrupole_coupling_size_MHz": 44.3, "highest_NQR_line_MHz": 7.38}, "Zn": {"Vzz_1e21_V_per_m2": 3.28, "asymmetry": 0.65, "isotope": "67Zn", "quadrupole_coupling_size_MHz": 9.66, "highest_NQR_line_MHz": 2.71}, "Sc": {"Vzz_1e21_V_per_m2": -3.0, "asymmetry": 0.58, "Vzz_axis": "along a", "isotope": "45Sc", "quadrupole_coupling_size_MHz": 16.0, "highest_NQR_line_MHz": 3.3}, "O1": {"Vzz_1e21_V_per_m2": -4.76, "asymmetry": 0.08, "isotope": "17O", "quadrupole_coupling_size_MHz": 2.95, "highest_NQR_line_MHz": 0.883}, "O2": {"Vzz_1e21_V_per_m2": 3.14, "asymmetry": 0.68, "isotope": "17O", "quadrupole_coupling_size_MHz": 1.94, "highest_NQR_line_MHz": 0.542}, "O3": {"Vzz_1e21_V_per_m2": -0.79, "asymmetry": 0.49, "isotope": "17O", "quadrupole_coupling_size_MHz": 0.491, "highest_NQR_line_MHz": 0.141}, "O4": {"Vzz_1e21_V_per_m2": 3.39, "asymmetry": 0.32, "isotope": "17O", "quadrupole_coupling_size_MHz": 2.1, "highest_NQR_line_MHz": 0.617}, "O5": {"Vzz_1e21_V_per_m2": 7.77, "asymmetry": 0.34, "isotope": "17O", "quadrupole_coupling_size_MHz": 4.81, "highest_NQR_line_MHz": 1.41}}}, "structure": {"cell": {"a": 3.301, "b": 14.037, "c": 10.337}, "sites": [["Sr", "4a", 0, 0.1166, 0], ["Sr", "4a", 0, 0.1318, 0.4081], ["Zn", "4a", 0, 0.4907, 0.2264], ["Sc", "4a", 0, 0.2141, 0.6979], ["O", "4a", 0, 0.0592, 0.6609], ["O", "4a", 0, 0.2882, 0.0627], ["O", "4a", 0, 0.2999, 0.328], ["O", "4a", 0, 0.3635, 0.6963], ["O", "4a", 0, 0.4995, 0.9119]], "relaxed_in": "r²SCAN", "starting_structure": "a calculated one from the Alexandria database"}, "ground_state": {"method": "r²SCAN", "program": "dft", "energy_above_hull_meV_per_atom": 114, "magnetic_order": "ferromagnetic"}, "notes_on_the_results": {"notes": ["At Sr1, Sr2, Zn, O1, O2, O3, O4 and O5, a coarser mesh of k-points may change the gradient by up to a quarter, or by 0.04 × 10²¹ V/m² where it is small.", "The remaining notes are on the crystal's structure and ground state.", "The crystal's carriers and moments are those of holes in its anions' p bands. A functional without exact exchange spreads such holes too far, and so can a hybrid on the same symmetric structure. A real crystal would probably trap them, on single anions or in bonds between two, and not be a magnetic metal."]}, "run_times": {"this_property": ["r²SCAN single point with electric field gradients, 2 runs (18 atoms, spin-polarised): 59 s (432 k-points) and 2.2 min (750 k-points) on 16 vCPUs (AMD EPYC)."]}}